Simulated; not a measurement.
{"formula": "PtS2", "space_group": "P-3m1", "property": "the optical frequencies, with the atoms that move in each", "method": {"name": "lattice dynamics at Γ, starting from the crystal as relaxed in PBE+D3", "program": "our DFT code", "run_in": "PBE+D3", "as_run": ["Our DFT code calculated the vibrations at Γ by perturbation theory in PBE+D3, for the relaxed crystal."], "in_general": "The harmonic frequencies at the zone centre of the primitive cell are calculated in the ground state's own method and magnetic order, for a metal or an insulator. They leave out the longitudinal shift, anharmonicity and the rest of the zone, so they can't show that a crystal is stable. Against 15 or more crystals' measurements, r²SCAN's and HSE06's highest frequency was typically 2 or 3% off, more if soft. Our DFT code gives the force constants, or VASP the forces on displaced atoms, from which our own scripts take them. The scripts impose the crystal's symmetry and the acoustic sum rule, and find the modes."}, "notes": ["Our DFT code calculated the vibrations at Γ by perturbation theory in PBE+D3, for the relaxed crystal."], "values": {"lowest_optical_vibration_at_Γ_in_cm⁻¹": 294, "highest_vibration_at_Γ_without_the_longitudinal_shift_in_cm⁻¹": 331}, "structure": {"cell": {"a": 3.583, "c": 4.662}, "sites": [["Pt", "1a", 0, 0, 0], ["S", "2d", "1/3", "2/3", 0.2588]], "relaxed_in": "PBE+D3", "starting_structure": "a measured one from the Crystallography Open Database"}, "notes_on_the_results": {"notes": ["Optical vibrations at Γ in cm⁻¹, each with the element that has the largest share of its kinetic energy: 294 (×2, 100% S), 304 (×2, 75% S), 320 (75% S), 331 (100% S).", "Each element's frequency in cm⁻¹, if one of its atoms moved in every primitive cell, all in step, with the other atoms held, as a root mean square over sites and directions: Pt 154 and S 288. That leaves out the forces between an atom and its own copies, the nearest 3.6 Å away, so an atom that moved alone could be far faster. The root mean square of all the frequencies at Γ, with the three acoustic ones as zero, is 251 cm⁻¹."]}, "run_times": {"this_calculation": ["Our DFT code, PBE+D3 DFPT Γ-point phonons with their ground state (3 atoms, 3,888 k-points): 43 s on 16 vCPUs (Intel Xeon)."]}}